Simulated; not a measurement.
{"formula": "Ba2NF", "space_group": "I4_1/amd", "property": "refractive index and optical absorption", "method": {"name": "r²SCAN by independent particles, moved to HSE06's gap, without excitons, local fields, phonons or spin–orbit coupling", "program": "dft", "known_error": "In our tests on 54 crystals with direct gaps over 1.2 eV, it missed the refractive index measured below the gap by 3% on average, while Abbe numbers were about a quarter too high, and absorption near the edge was often only half the measured."}, "notes": ["The onsets share the error of HSE06's gap. In our tests on 150 semiconductors to which it gave 1 to 4 eV, HSE06 missed the measured gap by 0.3 eV on average, and was up to about 1 eV too narrow in ionic ones."], "structure": {"origin_choice": 2, "cell": {"a": 5.678, "c": 11.489}, "sites": [["Ba", "8e", 0, 0.25, 0.1055], ["N", "4a", 0, 0.75, 0.125], ["F", "4b", 0, 0.25, 0.375]], "relaxed_in": "r²SCAN", "starting_structure": "a calculated one from the Alexandria database"}, "values": {"refractive_index_at_long_wavelengths": 2.34, "electronic_permittivity": 5.46, "refractive_index_at_589_nm": 2.42, "refractive_index_at_589_nm_by_polarisation": {"across c": 2.31, "along c": 2.63}, "birefringence_at_long_wavelengths": 0.115, "birefringence_at_589_nm": 0.323, "abbe_number": null, "onset_of_direct_absorption_at_1_per_μm_eV": 1.22, "onset_above_band_gap_eV": 0.06, "onset_of_direct_absorption_at_10_per_μm_eV": 2.1, "direct_absorption_at_589_nm_per_μm": 10, "efficiency_of_an_ideal_solar_cell_0.5_μm_thick_by_direct_absorption_percent": 30.6}, "ground_state": {"method": "r²SCAN", "program": "dft", "energy_above_hull_meV_per_atom": 42, "magnetic_order": "none"}, "notes_on_the_results": {"notes": ["Every transition is moved up by 0.61 eV, which makes the least direct gap 1.21 eV, as in HSE06. The band gap in HSE06 is 1.16 eV, and without phonons nothing is absorbed between the two.", "The transition across r²SCAN's least direct gap, at Γ, is weak: its Kane energy 2|p|²/m is 0.49 eV, as a mean over polarisations (0.73 across c and 0.00 along c). That is summed over the 2 transitions within about 0.03 eV of the lowest. The first transition at that point whose mean Kane energy is 1 eV or more lies 1.72 eV higher.", "Some polarisation reaches 1 per μm at 1.21 eV, and at 1.54 eV all of them do, a spread of 0.33 eV. By axis, it is first reached at 1.21 eV across c and 1.54 eV along c.", "Up to 8 eV, the mean ε₂, smoothed by 0.1 eV, has peaks of 4.5 at 4.5 eV and 5.2 at 7.5 eV.", "Light of 589 nm lies above the direct gap, so the index there is the real part of a complex one, which we haven't tested and which can change fast with the wavelength. The mean index doesn't rise from 656 nm to 486, where it is 2.50 and 2.33, so it has no Abbe number.", "Sunlight (AM1.5G) offers 42.0 mA/cm² above the band gap of 1.16 eV, of which a film 500 nm thick on a mirror, with no reflection at its front, absorbs 38.5 by direct transitions. With only the radiative loss of a perfect absorber with that gap, a film's efficiency would be 30.6%.", "The remaining notes are on the crystal's structure and ground state.", "The crystal lies 42 meV per atom above another structure of this formula, one from the Materials Project in space group R-3m.", "At its size, the gap in r²SCAN is typically 20 to 40% too narrow, by our tests, and can be under half the real one."]}, "run_times": {"this_property": ["HSE06 single point with band energies (8 atoms, 75 k-points, bands at 3 k-points): 10 s on 16 vCPUs (AMD EPYC).", "r²SCAN single point with independent-particle optics (8 atoms, 200 k-points, 100-point k-mesh for the optics, 87 bands, k·p interpolation between the k-points): 31 s on 4 vCPUs (AMD EPYC).", "r²SCAN single point with independent-particle optics (8 atoms, 200 k-points, 1 k-point for the optics, 33 empty bands): 12 s on 4 vCPUs (AMD EPYC).", "Together these used 5.5 vCPU-minutes."]}}